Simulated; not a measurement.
{"formula": "Na3CrZr2S6", "space_group": "C2/m", "property": "electric field gradients and quadrupole couplings", "method": {"name": "r²SCAN", "program": "dft", "known_error": "In our tests on 74 crystals, none a known magnet or with a U, 83 quadrupole couplings lay typically 10% from the measured ones, but small ones can be far off, and in four salts with nearly degenerate d orbitals Fe's Mössbauer splittings were mostly 1.6 to 3 times too large."}, "notes": ["The gradients are for atoms at rest. Vzz is the tensor's principal value of largest size. A coupling is the size of eQVzz/h, for the isotope's tabulated quadrupole moment Q (Stone, IAEA, INDC(NDS)-0833, 2021). A site's number counts its element's sites in the structure's order.", "The gradients are those of the magnetic state, whose order, uneven filling of the orbitals or slight distortion can give a site a gradient or an asymmetry that the structure's symmetry forbids. Where it makes a site's atoms differ, the largest is given. An NQR line leaves out the hyperfine field of that order, which would split it.", "The remaining notes are on the crystal's structure and ground state.", "Without a U, r²SCAN can turn an insulating sulfide or selenide with moments into a metal, as r²SCAN did GaV₄S₈ in our tests, though most such metals had no gap in HSE06 either.", "r²SCAN can give a metal moments that are too large, or that the real one lacks, and can choose the wrong order.", "r²SCAN puts the magnetic metals Cr, Fe and Co too low in energy beside many of their compounds, so this crystal's energy above the hull may be too high."], "caution": "Some of these results are doubtful; see the notes after them.", "structure": {"cell": {"a": 6.389, "b": 11.157, "c": 6.952, "beta": 107.23}, "sites": [["Na", "2a", 0, 0, 0], ["Na", "4g", 0, 0.3355, 0], ["Cr", "2d", 0, 0.5, 0.5], ["Zr", "4h", 0, 0.1718, 0.5], ["S", "4i", 0.247, 0, 0.7104], ["S", "8j", 0.2434, 0.334, 0.7244]], "relaxed_in": "r²SCAN", "starting_structure": "a calculated one from the Alexandria database"}, "values": {"sites": {"Na1": {"Vzz_1e21_V_per_m2": -0.41, "asymmetry": 0.95, "Vzz_axis": "at 43° to its shortest bond (to S)", "isotope": "23Na", "quadrupole_coupling_size_MHz": 1.02, "highest_NQR_line_MHz": 0.583}, "Na2": {"Vzz_1e21_V_per_m2": -0.36, "asymmetry": 0.19, "Vzz_axis": "at 41° to its shortest bond (to S)", "isotope": "23Na", "quadrupole_coupling_size_MHz": 0.912, "highest_NQR_line_MHz": 0.459}, "Cr": {"Vzz_1e21_V_per_m2": 7.58, "asymmetry": 0.21, "isotope": "53Cr", "quadrupole_coupling_size_MHz": 27.5, "highest_NQR_line_MHz": 13.8}, "Zr": {"Vzz_1e21_V_per_m2": -2.77, "asymmetry": 0.37, "isotope": "91Zr", "quadrupole_coupling_size_MHz": 11.8, "highest_NQR_line_MHz": 3.44}, "S1": {"Vzz_1e21_V_per_m2": 2.28, "asymmetry": 0.03, "isotope": "33S", "quadrupole_coupling_size_MHz": 3.83, "highest_NQR_line_MHz": 1.92}, "S2": {"Vzz_1e21_V_per_m2": 1.29, "asymmetry": 0.77, "isotope": "33S", "quadrupole_coupling_size_MHz": 2.17, "highest_NQR_line_MHz": 1.19}}}, "ground_state": {"method": "r²SCAN", "program": "dft", "energy_above_hull_meV_per_atom": 35, "magnetic_order": "ferromagnetic", "kind_of_order_is_decided_in_this_method": false}, "notes_on_the_results": {"notes": ["At Cr, Zr, S1 and S2, a coarser mesh of k-points may change the gradient by up to a quarter, or by 0.04 × 10²¹ V/m² where it is small.", "Where the asymmetry is near 1, Vzz's sign and axis say little.", "The remaining notes are on the crystal's structure and ground state.", "The magnetic order is undecided, since the lowest states are too close to rank with confidence."]}, "run_times": {"this_property": ["r²SCAN single point with electric field gradients, 2 runs (12 atoms, spin-polarised): 61 s (448 k-points) and 2.6 min (900 k-points) on 16 vCPUs (Intel Xeon)."]}}